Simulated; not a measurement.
{"formula": "Y4IrPd3", "space_group": "P4/mmm", "property": "Mössbauer parameters", "of": {"nucleus": "193Ir"}, "method": {"name": "r²SCAN", "program": "dft", "known_error": "These runs use's own PAW data, which differ from the ground state's."}, "notes": ["Spin–orbit coupling is left out, which can move the gradients at and beside Ir. In our tests it moved some heavy elements' by next to nothing, and Bi's in Bi₂Se₃ by over half."], "caution": "Some of these results are doubtful; see the notes after them.", "values": {"sites": {"Ir": {"isomer_shift_mm_per_s": 1.68, "quadrupole_splitting_mm_per_s": 0.23}}}, "structure": {"cell": {"a": 3.467, "c": 13.992}, "sites": [["Y", "2g", 0, 0, 0.1192], ["Y", "2g", 0, 0, 0.3733], ["Ir", "1c", 0.5, 0.5, 0], ["Pd", "1d", 0.5, 0.5, 0.5], ["Pd", "2h", 0.5, 0.5, 0.2488]], "relaxed_in": "r²SCAN", "starting_structure": "a calculated one from the Alexandria database"}, "ground_state": {"method": "r²SCAN", "program": "dft", "energy_above_hull_meV_per_atom": 29, "magnetic_order": "none"}, "notes_on_the_results": {"notes": ["The parameters are for atoms at rest. Velocities are for the γ ray of 73 keV. The splitting has the sign of eQVzz, for the ground level's tabulated quadrupole moment Q of +751 mb (Stone, IAEA, INDC(NDS)-0833, 2021).", "At Ir, a coarser mesh of k-points changes the quadrupole splitting by 0.07 mm/s.", "So its gradient, in 10²¹ V/m², isn't given as a value: Vzz = +1.51 along c and η = 0.", "By Löwdin's projections in the DFT code, Ir's d orbitals hold 8.16 electrons, and dxy + dx²−y² − (dxz + dyz)/2 − dz² is −0.02, with z along the axis of Vzz. These counts move charge from anions to cations, so they compare only between sites with like neighbours, and to about 0.03 electron. A positive imbalance makes Vzz more positive, but uneven p orbitals, which aren't counted, often outweigh it.", "The isomer shift is against Ir metal, from the density at the nucleus by a straight line that is fitted to the measured shifts of 7 sites. So few sites make the known error itself unsure, and five of them are complex ions, which we calculated in salts of our own choice."]}, "run_times": {"this_property": ["r²SCAN single point with electric field gradients (8 atoms, 2,312 k-points): 54 s on 4 vCPUs (Intel Xeon).", "r²SCAN single point with electric field gradients on a coarser k-mesh as a check (8 atoms, 1,176 k-points): 59 s on 4 vCPUs (Intel Xeon).", "r²SCAN single point (8 atoms, 512 k-points): 25 s on 4 vCPUs (AMD EPYC).", "Together these used 9.2 vCPU-minutes."]}}